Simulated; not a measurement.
{"formula": "La2Zn4Ga3Al", "space_group": "P-4m2", "property": "Bader charges", "method": {"name": "r²SCAN, with Bader's analysis of the density", "program": "our DFT code", "known_error": "In our tests on over 100 crystals, our DFT code's and VASP's mean charges of an element differed by 0.01 e in the median, and by about 0.3 e at most, in perchlorates, where our DFT code's match a calculation with all the electrons."}, "notes": ["Sites are numbered by element in the order of the structure's list, and are given only where an element's atoms differ by 0.05 e or more.", "A Bader charge is not an oxidation state: in a salt it's usually smaller, and in an alloy it also counts how the atoms share the space.", "Our own script averages the atoms' charges, and gives any maximum of the density on a bond between two like atoms of a non-metal or metalloid to those atoms.", "Electrons between the atoms, as in an electride, count as an atom's unless the density has a maximum there."], "structure": {"cell": {"a": 4.273, "c": 10.69}, "sites": [["La", "2g", 0, 0.5, 0.2459], ["Zn", "1a", 0, 0, 0], ["Zn", "1b", 0.5, 0.5, 0], ["Zn", "2g", 0, 0.5, 0.6361], ["Ga", "1c", 0.5, 0.5, 0.5], ["Ga", "2g", 0, 0.5, 0.8685], ["Al", "1d", 0, 0, 0.5]], "relaxed_in": "r²SCAN", "starting_structure": "a calculated one from the Alexandria database"}, "values": {"mean_charges_e": {"La": 1.45, "Zn": -0.5, "Ga": -0.52, "Al": 0.67}, "charges_of_unlike_sites_e": {"Zn1": -0.2, "Zn2": -0.2, "Zn3": -0.8, "Ga1": -0.44, "Ga2": -0.57}, "mean_basin_volumes_Å3": {"La": 22.9, "Zn": 18.5, "Ga": 20.2, "Al": 14.9}}, "ground_state": {"method": "r²SCAN", "program": "our DFT code", "energy_above_hull_meV_per_atom": 9, "magnetic_order": "none"}, "run_times": {"this_property": ["Our DFT code, r²SCAN single point with Bader charges (10 atoms, 432 k-points): 44 s on 4 vCPUs (AMD EPYC)."]}}